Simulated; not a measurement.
{"formula": "La2Mg4PtAg", "space_group": "Amm2", "property": "surface energy and work function", "of": {"face": "(0 0 1)", "terminations": ["La, with 2 Mg at 1.01 Å and Pt at 1.75 Å beneath it as cut", "La, with 2 Mg at 0.99 Å and Ag at 1.79 Å beneath it as cut"]}, "method": {"name": "r²SCAN on a slab", "program": "dft", "known_error": "In our r²SCAN tests, work functions were 0.2 eV too low on average and up to 0.7 (37 faces of 16 crystals), and five elements' mean surface energies within 21% of measurement; compounds' are untested."}, "notes": ["The surface stress is rough: in our test on one face of a metal, it went from 0.8 to 1.9 N/m with the mesh and the thickness.", "The cut breaks 21.6 La–Mg (3.53 to 3.57 Å), 5.4 Mg–Mg (3.36 Å), 2.7 La–Ag (3.02 Å) and 2.7 La–Pt (2.98 Å) bonds per nm², for the two new faces together.", "The slab's two sides differ, so its energy and stress are their means, and any pair of numbers is in the order of the terminations.", "The slab is bare and stoichiometric. A learned potential (PET-OMat) chose its cut and starting positions, from which r²SCAN relaxed it, with its middle held. A reconstruction may have been missed, and no other thickness was tried.", "The values leave out spin–orbit coupling."], "structure": {"cell": {"a": 8.324, "b": 4.454, "c": 10.516}, "sites": [["La", "2a", 0, 0, 0], ["La", "2b", 0.5, 0, 0.1168], ["Mg", "4c", 0.1878, 0, 0.7132], ["Mg", "4c", 0.2969, 0, 0.4059], ["Pt", "2a", 0, 0, 0.2835], ["Ag", "2b", 0.5, 0, 0.8298]], "relaxed_in": "r²SCAN", "starting_structure": "a calculated one from the Open Quantum Materials Database", "slab": {"atoms": 24, "thickness_A": 15.8, "surface_cell": {"a": 4.45, "b": 8.32, "gamma": 90.0}}}, "values": {"mean_surface_energy_J_per_m2": 0.93, "work_function_eV": [2.64, 2.69], "mean_tensile_surface_stress_averaged_over_directions_N_per_m": 1.0, "outer_atoms_move_out_from_slab_middle_A": [{"La": -0.01}, {"La": -0.13}]}, "ground_state": {"method": "r²SCAN", "program": "dft", "energy_above_hull_meV_per_atom": 5, "magnetic_order": "none"}, "notes_on_the_results": {"notes": ["Another cut of this face gives 0.96 J/m², as the mean of its two sides."]}, "run_times": {"this_property": ["The learned potential PET-OMat, first guess at the structure, which DFT may not use (8 atoms): 8 s on 4 vCPUs (Intel Xeon).", "The learned potential PET-OMat, screening and relaxations of candidate slabs, 3 runs (at most 112 atoms): from 23 s (1 face) to 2.4 min (13 faces) on 16 vCPUs (AMD EPYC), summing to 3.3 min.", "r²SCAN relaxation in a fixed cell, 5 runs (cell with vacuum): from 45 s (16 atoms, 81 k-points, 4 steps) to 2.8 min (32 atoms, 36 k-points, 5 steps) on 16 vCPUs (Intel Xeon), summing to 8.8 min.", "r²SCAN single point, 10 runs: from 21 s (8 atoms, 1,352 k-points) to 2.2 min (48 atoms, 52 k-points, cell with vacuum) on 16 vCPUs (Intel Xeon), summing to 11 min.", "Together these used 6.2 vCPU-hours.", "These runs were for 5 cuts of its faces together."]}}